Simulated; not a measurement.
{"formula": "Gd3NpO4Br4", "space_group": "Amm2", "property": "orbital make-up of the electronic states", "method": {"name": "r²SCAN+rVV10, with Löwdin's projections of the states", "program": "our DFT code", "known_error": "In our tests on 61 crystals, our DFT code and VASP agreed within 0.05 eV on a centre and 1 point on a share nine times in ten, but another choice of orbitals often changes a share by 10 to 60% of itself, and typically moves a centre by 0.1 eV, or by 0.3 for an early metal's d and 0.7 for a metal's p."}, "notes": ["Our DFT code projects the states on free atoms' orbitals, made orthogonal by Löwdin's method, and our own script averages over energy, so counts and shares are approximate.", "A shell's centre is the mean energy of the middle 80% of its filled states, over all its element's atoms, and its marks are the means around their 10% and 90% points. Its count includes its share of the bonds, so a formally empty shell has one too.", "What a shell has below the lowest energy that is counted, as in the 2s bands of N, O and F, is left out, so its count can be short.", "r²SCAN puts Gd's filled 4f states about 3 eV too high, and its empty ones too low.", "Energies are from the valence-band top, and states are counted down to −12 eV. A shell may have gaps between its marks, so its centre is a mean and needn't be a level. Weight in a distant band can pull a mark far out, and the centre too.", "In reality the 5f states of Np are much changed by spin–orbit coupling and by correlation, which are left out, so their figures are only a rough guide.", "The shares of the highest filled and the lowest empty state are means over any states that are degenerate with them. Those within 0.3 eV can differ, since a flatter band nearby can outweigh that state.", "The rest of the states lies in shells that aren't named, such as most elements' outer s, or in no orbital, as between the atoms. Most metals' empty p shells aren't projected on, so their neighbours' counts and shares take in part of that weight.", "The d shells of Gd and Np are wide enough to take in part of the neighbours' states, so their weight in the filled states can be too high.", "These states are calculated without spin–orbit coupling, which would split Br 4p and Gd 4f.", "The remaining notes are on the crystal's structure and ground state.", "A partly filled 5f shell has several states in r²SCAN, and a calculation can end in one that is up to 0.1 eV per atom above the lowest, with another gap and another ranking of the magnetic orders.", "The ground state's moments on neptunium are the spins alone, without the orbital moments that spin–orbit coupling brings. The real moments on neptunium, and their order, may be quite different, or they may vanish.", "r²SCAN puts the filled 5f levels of neptunium too high and the empty ones too low, so the real gap may be much wider than r²SCAN's, as it was by 1.5 to 2 eV in our tests of three dioxides.", "With spin–orbit coupling a gap in r²SCAN+rVV10 is usually too narrow, so it needn't be nearer the real one than the gap without.", "r²SCAN+rVV10 can choose the wrong magnetic order, or give one to a crystal that really has none."], "caution": "The crystal's structure or ground state is in some doubt; see the notes after the results.", "values": {"filled_shells": {"Gd 5d": {"electrons_per_atom": 1.2, "centre_eV": -5.11, "lower_mark_eV": -6.1, "upper_mark_eV": -3.7}, "Gd 4f": {"electrons_per_atom": 7.1, "centre_eV": -5.36, "lower_mark_eV": -5.7, "upper_mark_eV": -4.7}, "Np 6d": {"electrons_per_atom": 1.3, "centre_eV": -5.12, "lower_mark_eV": -6.2, "upper_mark_eV": -2.8}, "Np 5f": {"electrons_per_atom": 4.2, "centre_eV": -0.21, "lower_mark_eV": -2.5, "upper_mark_eV": 0.0}, "O 2p": {"electrons_per_atom": 4.8, "centre_eV": -4.68, "lower_mark_eV": -6.0, "upper_mark_eV": -3.3}, "Br 4p": {"electrons_per_atom": 5.4, "centre_eV": -4.24, "lower_mark_eV": -5.7, "upper_mark_eV": -3.2}}, "shares_within_0.3_eV_of_the_valence_band_top_percent": {"Np 5f": 92, "O 2p": 3, "Np 6d": 2, "Br 4p": 1, "Gd 5d": 1}, "shares_within_0.3_eV_of_the_conduction_band_bottom_percent": {"Gd 4f": 91, "Np 5f": 5, "Gd 5d": 2, "Np 6d": 1, "the rest": 1}, "shares_of_the_highest_filled_state_percent": {"Np 5f": 88, "Np 6d": 4, "O 2p": 4, "Br 4p": 2, "Gd 5d": 1, "Gd 4f": 1}, "shares_of_the_lowest_empty_state_percent": {"Gd 4f": 53, "Np 5f": 21, "Gd 5d": 14, "Np 6d": 6, "the rest": 5}}, "structure": {"cell": {"a": 3.911, "b": 7.833, "c": 15.884}, "sites": [["Gd", "2a", 0, 0, 0], ["Gd", "4e", 0.5, 0.2508, 0.144], ["Np", "2a", 0, 0, 0.4908], ["O", "2b", 0.5, 0, 0.0729], ["O", "2b", 0.5, 0, 0.5708], ["O", "4d", 0, 0.2507, 0.5718], ["Br", "2a", 0, 0, 0.2455], ["Br", "2a", 0, 0, 0.7418], ["Br", "4e", 0.5, 0.2407, 0.8983]], "relaxed_in": "r²SCAN+rVV10", "starting_structure": "a calculated one, made by putting other elements into a structure from the Materials Project or the Crystallography Open Database and relaxing it with the learned potential PET-OMat"}, "ground_state": {"method": "r²SCAN+rVV10", "program": "our DFT code", "energy_above_hull_meV_per_atom": 0, "magnetic_order": "antiferromagnetic"}, "notes_on_the_results": {"notes": ["The remaining notes are on the crystal's structure and ground state.", "In its magnetic order, a distortion shifts atoms by up to 0.04 Å, which is averaged out in the structure that is given."]}, "run_times": {"this_property": ["Our DFT code, r²SCAN+rVV10 single point with density of states (24 atoms, 4×4×4 k-mesh, 448-point k-mesh for the density of states, spin-polarised): 13 min on 16 vCPUs (Intel Xeon)."]}}